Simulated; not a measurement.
{"formula": "TiPd", "space_group": "Pmma", "property": "relaxed structure and ground state", "method": {"name": "BLYP", "program": "dft", "in_general": "The crystal is relaxed with density functional theory in a plane-wave PAW code, using BLYP, a GGA functional, with spin. DFT starts from a learned potential's guess (PET-MAD or PET-OMat) where that lies near the starting structure, and from the starting structure too where the guess goes far. A few collinear magnetic orders are tried wherever a moment survives, and the relaxation keeps the starting symmetry unless such an order lowers it. All this is at 0 K, for perfectly ordered crystals, without zero-point energy, spin–orbit coupling, a Hubbard U or long-range dispersion forces."}, "values": {"volume_Å3_per_atom": 16.43, "density_g_per_cm3": 7.8, "formation_energy_eV_per_atom": -0.547, "band_gap_eV": 0.0, "magnetic_order": "none"}, "structure": {"cell": {"a": 4.662, "b": 2.834, "c": 4.972}, "sites": [["Ti", "2e", 0.25, 0, 0.2057], ["Pd", "2f", 0.25, 0.5, 0.6925]], "relaxed_in": "BLYP", "starting_structure": "a calculated one from the Materials Project", "before_relaxation": {"space_group": "Pmma", "cell": {"a": 4.57, "b": 2.775, "c": 4.876}, "sites": [["Ti", "2e", 0.25, 0, 0.2025], ["Pd", "2f", 0.25, 0.5, 0.6866]]}}, "notes_on_the_results": {"notes": ["Relaxed TiPd: space group Pmma, 4 atoms in the primitive cell, 16.43 Å³ per atom, 7.80 g/cm³", "Neighbours: Ti has 8 Pd (4 at 2.77, 2 at 2.80 and 2 at 2.92 Å) and 4 Ti (2 at 2.83 and 2 at 3.10 Å) [anticuboctahedron]. Pd has 8 Ti (4 at 2.77, 2 at 2.80 and 2 at 2.92 Å) and 4 Pd (2 at 2.83 and 2 at 3.02 Å) [anticuboctahedron].", "Formation energy: −0.547 eV per atom, from hcp Ti (space group P6_3/mmc) and fcc Pd (space group Fm-3m, ferromagnetic in BLYP, unlike the real metal).", "Magnetism: no moments. No lower state came from starting with parallel or opposed spins.", "Band gap (BLYP): none, so it is a metal. The density of states at the Fermi level, averaged over about 0.1 eV, is 1.20 per eV per atom."]}, "run_times": {"this_calculation": ["BLYP single point, 18 runs: from 4 s (4 atoms, 500 k-points, light settings) to 20 s (4 atoms, 450 k-points, spin-polarised, light settings) on 4 vCPUs, summing to 3.4 min.", "BLYP relaxation (4 atoms, 600 k-points, 6 steps): 8 s on 4 vCPUs (AMD EPYC).", "BLYP relaxation (4 atoms, 3,024 k-points, 5 steps): 27 s on 16 vCPUs (AMD EPYC).", "BLYP single point with band energies (4 atoms, 686 k-points, bands at 525 k-points): 24 s on 4 vCPUs (Intel Xeon).", "Together these used 23 vCPU-minutes."]}}